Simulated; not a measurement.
{"formula": "BAs", "space_group": "F-43m", "property": "self-trapping of a carrier as a small polaron", "of": {"carrier": "electron"}, "method": {"name": "r²SCAN supercell at one k-point, searched from several distortions in PBEsol, with the carrier's self-interaction avoided by taking its energy from an orbital of the distorted, neutral cell and its forces from a run with a twentieth of it", "program": "VASP 6.6.1, with our DFT code for the permittivities", "known_error": "In 34 cases in oxides and halides, of which only three were free holes, it agreed with measurement on whether a carrier traps itself."}, "notes": ["A starting distortion around a single atom was calculated for B, and for no other element.", "The remaining notes are on the crystal's structure and ground state.", "The gap in r²SCAN is typically 20 to 30% too narrow, by our tests."], "values": {"trapping_energy_eV": 0.0}, "structure": {"cell": {"a": 4.784}, "sites": [["B", "4a", 0, 0, 0], ["As", "4c", 0.25, 0.25, 0.25]], "relaxed_in": "r²SCAN", "starting_structure": "a measured one from the Crystallography Open Database"}, "ground_state": {"method": "r²SCAN", "program": "our DFT code", "energy_above_hull_meV_per_atom": 19, "magnetic_order": "none"}, "notes_on_the_results": {"notes": ["The supercell has 54 atoms, and its images lie 10.1 Å apart. In that cell, at one mean-value k-point, away from Γ, VASP relaxed two starting distortions with PBEsol, in which none bound the electron, and then the likeliest of them with r²SCAN. In r²SCAN, at that k-point, the undistorted cell's lowest empty orbital is 57% on As and 43% on B, counting only what lies within spheres about the atoms, which would miss much of it if it is s-like.", "No self-trapped electron was found. From the likeliest starting structure it spread too far to count as localised in both functionals, even when the forces that it exerts on the atoms were artificially increased. So the trapping energy is given as 0. A large polaron, wider than the cell, isn't ruled out."]}, "run_times": {"this_property": ["Our DFT code, r²SCAN single point (2 atoms, 7×7×7 k-mesh): 3 s on 4 vCPUs (AMD EPYC).", "Our DFT code, r²SCAN DFPT Γ-point phonons, permittivity and Born charges with their ground state (2 atoms, 7×7×7 k-mesh, 7×7×7 k-mesh for the density and further k-points of its own for the field's response): 9 s on 4 vCPUs (AMD EPYC)."]}}